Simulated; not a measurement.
{"formula": "VCrAlC", "space_group": "P-6m2", "property": "altermagnetism and spin splitting", "method": {"name": "r²SCAN", "program": "dft", "known_error": "Its classing of a given order agreed with a second analysis for all 137 antiferromagnets in our tests, so it is as sure as the calculated order and structure."}, "notes": ["The remaining notes are on the crystal's structure and ground state.", "r²SCAN puts the magnetic metals Cr, Fe and Co too low in energy beside many of their compounds, so one that has been made can seem unstable, most of all where that element is among its competing phases.", "r²SCAN can give a metal moments that are too large, or that the real one lacks, and can choose the wrong order."], "caution": "The crystal's structure or ground state is in some doubt; see the notes after the results.", "values": {"is_altermagnet": false, "largest_spin_moment_within_a_sphere_μB": 1.4, "best_other_order_less_best_altermagnet_meV_per_magnetic_atom": -137}, "structure": {"cell": {"a": 2.877, "c": 12.938}, "sites": [["V", "2g", 0, 0, 0.3335], ["Cr", "2h", "1/3", "2/3", 0.1628], ["Al", "1a", 0, 0, 0], ["Al", "1d", "1/3", "2/3", 0.5], ["C", "2i", "2/3", "1/3", 0.2467]], "relaxed_in": "r²SCAN", "starting_structure": "a calculated one from the Open Quantum Materials Database"}, "ground_state": {"method": "r²SCAN", "program": "dft", "energy_above_hull_meV_per_atom": 61, "magnetic_order": "antiferromagnetic"}, "notes_on_the_results": {"notes": ["In the calculated order, spins are opposed in 2/3 of the Cr–Cr pairs at 2.88 Å. The real crystal's pattern can be another.", "It isn't an altermagnet, since a translation takes one spin's atoms to the other's, which makes the two spins' bands the same at every k-point. Of the orders that were searched, the best altermagnet lies 137 meV per Cr higher. That compares the best order of each sort on the structure and k-points of the search's rougher runs, and so leaves out what each gains by relaxing.", "The remaining notes are on the crystal's structure and ground state.", "A non-collinear magnetic order, of which none was calculated, is likely to be lower.", "In its magnetic order, a distortion strains the crystal by up to 0.3% and shifts atoms by up to 0.01 Å, which is averaged out in the structure that is given."]}}